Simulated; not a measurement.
{"material": "amorphous SiO₂/largely crystalline HfO₂ with an oxide layer of 75% Ca and 25% La", "family": "dipole layers between amorphous silica and largely crystalline hafnia", "design": {"dopant": "La", "codopant": "Ca", "share": 75}, "added_cations_1e14_per_cm2": {"Ca": 5.44, "La": 1.81}, "method": "Learned potentials made this structure. NEP89 quenched the two films, and PET-MAD relaxed them, and then, with every mass set to 25 u, melted the middle of the stack at 5000 K, held it at 3200 K for 4.5 ps, cooled it to 1400 K in 9 ps and then to 100 K, and relaxed it. r²SCAN at 500 eV (PAW, Γ point, dipole correction) then relaxed it for up to 12 steps, towards 0.12 eV/Å. Atoms tagged 0 stayed where the potentials put them, and those tagged 2 moved as one body. The undoped stacks' and crystalline oxides' values were calculated beforehand in the DFT code, with the same PAW files. A threshold shift is the vacuum step of a blank, which is the same stack with a layer of HfO₂, less this stack's.", "check_against_measurements": "This method missed its check: for six elements, differences between mean shifts were 0.32 V off, where 0.25 was allowed and predicting no change gives 0.44. That supports a large change's direction, and not its size. The other quantities are unchecked. No measured shift was compared for Ca.", "limits": "There is no silicon channel, gate metal or fixed charge, and the layer was put at the interface by hand. The potentials have no explicit long-range electrostatics. PET-MAD's energies favour large dipoles more than r²SCAN's do, so it probably exaggerates differences between layers. The slab's free faces can set its gap. The melt's height is fixed by an assumed volume for each oxide, which the added thickness mostly repeats.", "note": "This is one small glass. Its step scatters from glass to glass by 0.6 to 1.2 V, depending on the layer, so only the mean of many is a prediction. A state's shares are as the DFT code divides it among the atoms, and another division would give other shares.", "zero_of_the_shifts": "The blank only adds HfO₂ to HfO₂, which should shift nothing, yet its vacuum step lies 0.26 ± 0.05 V from that of the stack with no layer, for an unknown cause. So the zero of these shifts is unsure by about that much, and those from the blank were mostly more negative than the measured ones.", "threshold_shift_of_all_cells_V": {"mean": -0.811, "standard_error": 0.077, "cells": 128, "mean_from_the_stack_with_no_layer": -0.547}, "r2SCAN": {"vacuum_step_hafnia_less_silica_eV": -0.039, "slab_gap_eV": 4.199, "highest_filled_state_shares": {"Si": 0.03, "O": 0.94, "Hf": 0.0, "Ca": 0.02, "La": 0.0}, "lowest_empty_state_shares": {"Si": 0.23, "O": 0.7, "Hf": 0.02, "Ca": 0.04, "La": 0.01}, "threshold_shift_V": -1.441, "largest_force_left_eV_per_angstrom": 0.12, "dopants": {"Ca": {"effective_coordination_number": 4.58, "oxygen_bond_angstrom": 2.303, "share_of_its_oxygens_on_Si": 0.64, "share_of_its_oxygens_on_Hf": 0.6}, "La": {"effective_coordination_number": 6.72, "oxygen_bond_angstrom": 2.54, "share_of_its_oxygens_on_Si": 0.71, "share_of_its_oxygens_on_Hf": 0.36}}, "Si_O_Si_bridges": 39, "oxygens_on_one_Si": 18, "O_O_bonds": 0}, "structure_from_the_learned_potentials": {"cell_angstrom": [10.5, 10.5, 29.0], "elements": "Si O Si O O O O O O Si O O Si O O O Si O O O Si O O O Si O O O O O Si O Si Si Si Si Si Si O O O O O Si Si O O O Si O O Si O Si Si O O Si O Si O O O O Si O O O O O Si O O Hf O O O O O O O O Hf Hf O Hf O O Hf O O O O O O O O O Hf Hf Hf Hf Hf Hf Hf O Hf O O O O O Hf Hf Hf Hf O O O Hf O O O Hf O O O Hf O O O O O Hf Hf O O O O Hf O Hf O O O Ca Ca La O Ca Ca O Ca Ca O O O O La O O", "tags": "00101001100001000111111100000101000011100011011011010110011001000110111021122122111211212121211222121211122111121121221122221122221212211212122111111111111111111", "positions_angstrom": [[4.132, 8.754, 5.976], [2.688, 8.373, 5.274], [2.805, 9.974, 16.241], [7.721, 10.191, 6.337], [2.834, 3.526, 17.936], [3.812, 10.216, 6.584], [1.936, 1.716, 6.094], [3.816, 2.887, 10.248], [1.448, 1.804, 10.533], [5.612, 3.394, 6.688], [0.353, 2.418, 8.184], [10.269, 0.332, 6.69], [8.254, 7.881, 8.511], [9.423, 2.478, 10.404], [8.756, 3.938, 7.946], [3.432, 5.638, 8.394], [9.342, 2.672, 8.777], [3.484, 0.236, 10.66], [10.111, 6.579, 11.812], [6.179, 2.006, 10.457], [4.051, 9.099, 10.74], [5.687, 4.622, 10.768], [0.605, 2.933, 12.748], [1.584, 6.55, 10.221], [0.407, 1.832, 6.646], [3.043, 1.366, 8.363], [9.001, 9.326, 8.494], [4.945, 4.82, 6.264], [0.233, 7.231, 5.595], [0.491, 4.353, 10.554], [9.237, 6.753, 6.034], [3.529, 8.075, 9.566], [8.638, 3.799, 6.319], [2.546, 6.866, 9.019], [3.883, 5.871, 6.839], [1.753, 7.31, 6.121], [0.896, 5.689, 11.373], [1.985, 3.744, 13.436], [5.626, 9.406, 10.645], [9.83, 2.774, 5.818], [2.514, 5.866, 5.944], [5.71, 3.415, 8.292], [5.557, 5.836, 13.345], [6.294, 4.852, 12.299], [7.04, 8.724, 6.118], [5.977, 9.197, 13.629], [8.142, 10.272, 18.071], [8.46, 1.379, 8.299], [5.384, 3.277, 9.896], [1.488, 9.023, 16.118], [4.424, 7.41, 6.864], [8.551, 6.975, 11.595], [5.634, 8.903, 5.314], [9.27, 3.241, 16.629], [0.389, 2.852, 11.13], [9.16, 6.843, 7.657], [8.917, 5.226, 5.606], [2.926, 1.555, 9.941], [8.182, 7.433, 10.052], [3.354, 1.25, 6.795], [6.888, 8.104, 7.639], [1.86, 5.216, 12.596], [7.098, 3.296, 6.022], [4.581, 2.198, 6.283], [8.854, 0.055, 7.449], [8.108, 10.086, 14.647], [7.994, 6.576, 18.046], [1.863, 7.658, 7.741], [8.264, 8.262, 12.562], [9.497, 1.762, 16.038], [7.516, 9.57, 13.219], [8.114, 7.74, 5.371], [9.101, 1.482, 23.672], [6.754, 1.409, 18.482], [5.512, 6.774, 18.128], [6.292, 1.479, 23.722], [9.102, 4.984, 23.67], [7.996, 8.416, 19.998], [1.362, 3.231, 21.91], [3.857, 8.48, 23.673], [7.55, 0.424, 12.339], [0.25, 6.725, 17.983], [5.98, 9.931, 15.593], [10.396, 10.229, 23.299], [0.334, 10.137, 18.096], [4.062, 3.152, 19.573], [3.852, 1.487, 23.668], [5.175, 4.91, 19.718], [7.729, 1.481, 22.199], [5.316, 1.34, 19.875], [3.893, 6.73, 21.713], [7.964, 1.535, 20.078], [9.108, 8.482, 23.672], [8.105, 3.125, 17.906], [5.875, 4.845, 16.311], [3.849, 4.984, 23.674], [6.291, 4.98, 23.723], [3.887, 3.238, 21.713], [6.525, 4.985, 18.195], [5.146, 6.731, 23.299], [6.792, 8.361, 18.296], [2.48, 4.982, 22.197], [9.374, 3.292, 19.652], [9.341, 6.7, 19.566], [4.125, 6.755, 19.594], [6.612, 3.231, 21.909], [10.399, 6.731, 23.294], [2.754, 6.7, 18.104], [4.065, 9.286, 15.456], [10.436, 1.623, 19.672], [0.054, 4.963, 19.851], [9.138, 3.23, 21.715], [1.494, 5.086, 18.4], [1.422, 8.404, 18.349], [7.729, 4.981, 22.198], [4.095, 10.22, 19.602], [9.141, 10.229, 21.715], [1.042, 4.982, 23.72], [5.863, 1.378, 14.945], [9.498, 10.276, 19.608], [1.042, 1.48, 23.726], [6.298, 8.482, 23.724], [6.615, 10.23, 21.907], [5.141, 3.231, 23.297], [3.016, 9.846, 17.907], [3.336, 2.858, 13.166], [6.617, 6.732, 21.912], [5.149, 10.229, 23.297], [1.365, 10.231, 21.91], [3.892, 10.228, 21.716], [0.0, 8.427, 19.851], [9.142, 6.732, 21.712], [7.74, 5.663, 12.044], [2.484, 8.482, 22.199], [2.478, 1.482, 22.2], [7.957, 4.903, 20.021], [6.906, 8.28, 16.25], [1.368, 6.733, 21.905], [5.268, 8.59, 19.737], [10.392, 3.23, 23.299], [2.713, 8.496, 20.048], [7.733, 8.481, 22.2], [1.048, 8.48, 23.722], [2.696, 4.976, 20.069], [5.657, 10.324, 17.689], [4.186, 7.578, 13.751], [7.248, 6.014, 15.122], [5.087, 1.372, 12.545], [2.727, 1.067, 16.017], [1.459, 1.626, 17.961], [9.753, 10.027, 16.158], [6.535, 3.394, 12.969], [7.293, 0.159, 10.177], [8.045, 2.138, 14.168], [3.452, 8.641, 12.135], [2.046, 4.068, 14.997], [0.028, 3.652, 17.633], [5.496, 2.973, 18.031], [4.142, 3.209, 15.768], [8.679, 4.201, 15.505], [2.799, 1.466, 19.961]]}, "structure_after_r2SCAN": {"cell_angstrom": [10.5, 10.5, 29.0], "elements": "Si O Si O O O O O O Si O O Si O O O Si O O O Si O O O Si O O O O O Si O Si Si Si Si Si Si O O O O O Si Si O O O Si O O Si O Si Si O O Si O Si O O O O Si O O O O O Si O O Hf O O O O O O O O Hf Hf O Hf O O Hf O O O O O O O O O Hf Hf Hf Hf Hf Hf Hf O Hf O O O O O Hf Hf Hf Hf O O O Hf O O O Hf O O O Hf O O O O O Hf Hf O O O O Hf O Hf O O O Ca Ca La O Ca Ca O Ca Ca O O O O La O O", "tags": "00101001100001000111111100000101000011100011011011010110011001000110111021122122111211212121211222121211122111121121221122221122221212211212122111111111111111111", "positions_angstrom": [[4.132, 8.754, 5.976], [2.688, 8.373, 5.274], [2.5, 9.51, 16.146], [7.721, 10.191, 6.337], [2.523, 3.032, 17.872], [3.812, 10.216, 6.584], [1.936, 1.716, 6.094], [3.807, 2.83, 10.267], [1.41, 1.788, 10.511], [5.612, 3.394, 6.688], [0.353, 2.418, 8.184], [10.269, 0.332, 6.69], [8.254, 7.881, 8.511], [9.4, 2.48, 10.396], [8.756, 3.938, 7.946], [3.432, 5.638, 8.394], [9.342, 2.672, 8.777], [3.389, 0.18, 10.646], [10.084, 6.534, 11.775], [6.154, 1.904, 10.396], [3.997, 9.062, 10.719], [5.675, 4.54, 10.74], [0.541, 2.918, 12.72], [1.598, 6.546, 10.231], [0.407, 1.832, 6.646], [3.043, 1.366, 8.363], [9.001, 9.326, 8.494], [4.945, 4.82, 6.264], [0.233, 7.231, 5.595], [0.507, 4.337, 10.519], [9.237, 6.753, 6.034], [3.545, 8.069, 9.502], [8.638, 3.799, 6.319], [2.546, 6.866, 9.019], [3.883, 5.871, 6.839], [1.753, 7.31, 6.121], [0.89, 5.667, 11.361], [1.903, 3.679, 13.428], [5.561, 9.42, 10.647], [9.83, 2.774, 5.818], [2.514, 5.866, 5.944], [5.71, 3.415, 8.292], [5.579, 5.697, 13.297], [6.306, 4.707, 12.262], [7.04, 8.724, 6.118], [5.734, 8.992, 13.497], [7.815, 9.79, 17.963], [8.46, 1.379, 8.299], [5.376, 3.199, 9.883], [1.191, 8.548, 16.008], [4.424, 7.41, 6.864], [8.503, 6.85, 11.566], [5.634, 8.903, 5.314], [9.005, 2.792, 16.588], [0.362, 2.845, 11.112], [9.16, 6.843, 7.657], [8.917, 5.226, 5.606], [2.89, 1.528, 9.939], [8.161, 7.393, 10.034], [3.354, 1.25, 6.795], [6.888, 8.104, 7.639], [1.84, 5.174, 12.593], [7.098, 3.296, 6.022], [4.581, 2.198, 6.283], [8.854, 0.055, 7.449], [7.789, 9.748, 14.687], [7.663, 6.096, 17.9], [1.863, 7.658, 7.741], [8.124, 8.094, 12.54], [9.288, 1.35, 15.94], [7.293, 9.343, 13.194], [8.114, 7.74, 5.371], [8.723, 0.967, 23.577], [6.425, 0.924, 18.412], [5.185, 6.269, 18.065], [5.914, 0.964, 23.627], [8.724, 4.469, 23.574], [7.642, 7.909, 19.883], [0.984, 2.716, 21.815], [3.48, 7.965, 23.578], [7.441, 0.243, 12.384], [-0.085, 6.228, 17.89], [5.694, 9.575, 15.524], [10.018, 9.714, 23.204], [0.015, 9.647, 18.018], [3.728, 2.657, 19.51], [3.474, 0.972, 23.573], [4.821, 4.426, 19.665], [7.352, 0.966, 22.104], [4.977, 0.837, 19.796], [3.515, 6.215, 21.618], [7.622, 1.025, 19.992], [8.73, 7.967, 23.578], [7.818, 2.609, 17.814], [5.617, 4.355, 16.251], [3.471, 4.469, 23.578], [5.913, 4.465, 23.628], [3.509, 2.722, 21.618], [6.204, 4.489, 18.164], [4.768, 6.216, 23.204], [6.43, 7.881, 18.193], [2.103, 4.467, 22.102], [9.059, 2.794, 19.584], [9.001, 6.209, 19.459], [3.781, 6.27, 19.512], [6.234, 2.716, 21.814], [10.021, 6.216, 23.199], [2.436, 6.204, 18.007], [3.784, 8.898, 15.336], [10.093, 1.12, 19.597], [-0.291, 4.482, 19.778], [8.76, 2.715, 21.62], [1.172, 4.603, 18.322], [1.092, 7.903, 18.245], [7.351, 4.466, 22.104], [3.743, 9.732, 19.521], [8.763, 9.714, 21.62], [0.665, 4.466, 23.625], [5.584, 1.067, 14.896], [9.153, 9.771, 19.511], [0.664, 0.965, 23.631], [5.92, 7.967, 23.629], [6.238, 9.715, 21.812], [4.764, 2.716, 23.202], [2.711, 9.329, 17.803], [3.23, 2.76, 13.16], [6.239, 6.217, 21.817], [4.771, 9.714, 23.202], [0.988, 9.716, 21.816], [3.514, 9.713, 21.621], [-0.343, 7.923, 19.749], [8.764, 6.217, 21.618], [7.758, 5.479, 11.935], [2.107, 7.967, 22.104], [2.1, 0.966, 22.104], [7.604, 4.397, 19.902], [6.5, 7.838, 16.135], [0.99, 6.218, 21.81], [4.924, 8.108, 19.635], [10.014, 2.715, 23.204], [2.36, 7.995, 19.948], [7.356, 7.966, 22.105], [0.671, 7.964, 23.627], [2.344, 4.478, 19.985], [5.325, 9.87, 17.594], [4.022, 7.299, 13.603], [7.036, 5.664, 15.25], [4.98, 1.235, 12.505], [2.381, 0.604, 15.954], [1.131, 1.142, 17.894], [9.537, 9.627, 16.04], [6.488, 3.228, 12.9], [7.3, 0.095, 10.206], [7.826, 1.87, 14.167], [3.347, 8.537, 12.057], [1.891, 3.943, 14.994], [-0.251, 3.171, 17.594], [5.197, 2.514, 17.998], [3.877, 2.814, 15.777], [8.451, 3.799, 15.49], [2.45, 0.962, 19.865]]}, "run_times": ["melt and quench of 2 cells with the learned potential PET-MAD, 64 runs (161 atoms): 1,942 to 5,912 s each on 4 vCPUs (AMD EPYC, Intel Xeon).", "r²SCAN relaxation, 128 runs (161 atoms): 113 to 760 s each on 16 vCPUs (AMD EPYC, Intel Xeon).", "HSE06 single point, 4 runs (161 atoms): 579 to 783 s each on 16 vCPUs (AMD EPYC, Intel Xeon)."]}